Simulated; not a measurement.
{"formula": "NiPdGe2", "space_group": "P2_1/m", "property": "electric field gradients and quadrupole couplings", "method": {"name": "r²SCAN", "program": "our DFT code", "known_error": "In our tests on 74 crystals, 83 quadrupole couplings of various elements lay typically 10% from the measured ones, and within 25% four times in five, though small ones can be far off."}, "notes": ["The gradients are for atoms at rest. Vzz is the tensor's principal value of largest size. A coupling is the size of eQVzz/h, for the isotope's tabulated quadrupole moment Q (Stone, IAEA, INDC(NDS)-0833, 2021). A site's number counts its element's sites in the structure's order.", "The gradient at Pd is what is left of large parts that cancel. In our repeats of gradients over 0.3 × 10²¹ V/m² that passed our other checks, our DFT code's and VASP's sizes differed by over a quarter at 3 of 36 sites of Pd and 12 of 55 of Pt.", "The gradient at Ni is less sure than the known error says. In our repeats of gradients over 0.3 × 10²¹ V/m² that passed our other checks, our DFT code's and VASP's sizes differed by over a quarter at 17 of 48 sites of Ni and 12 of 44 of Ir, against 4% of all others."], "caution": "Some of these results are doubtful; see the notes after them.", "values": {"sites": {"Ni": {"Vzz_1e21_V_per_m2": -1.92, "asymmetry": 0.01, "isotope": "61Ni", "quadrupole_coupling_size_MHz": 7.52, "highest_NQR_line_MHz": 3.76}, "Pd": {"Vzz_1e21_V_per_m2": 3.2, "asymmetry": 0.21, "isotope": "105Pd", "quadrupole_coupling_size_MHz": 51.0, "highest_NQR_line_MHz": 15.2}, "Ge1": {"Vzz_1e21_V_per_m2": -5.66, "asymmetry": 0.87, "Vzz_axis": "towards a neighbouring Pd", "isotope": "73Ge", "quadrupole_coupling_size_MHz": 26.8, "highest_NQR_line_MHz": 4.19}, "Ge2": {"Vzz_1e21_V_per_m2": -6.35, "asymmetry": 0.79, "Vzz_axis": "towards a neighbouring Ni", "isotope": "73Ge", "quadrupole_coupling_size_MHz": 30.1, "highest_NQR_line_MHz": 4.75}}}, "structure": {"cell": {"a": 5.555, "b": 3.518, "c": 6.035, "beta": 90.27}, "sites": [["Ni", "2e", 0.006, 0.25, 0.3077], ["Pd", "2e", 0.5016, 0.25, 0.1954], ["Ge", "2e", 0.1706, 0.25, 0.9143], ["Ge", "2e", 0.7109, 0.25, 0.5803]], "relaxed_in": "r²SCAN", "starting_structure": "a calculated one from the Open Quantum Materials Database"}, "ground_state": {"method": "r²SCAN", "program": "our DFT code", "energy_above_hull_meV_per_atom": 16, "magnetic_order": "none"}, "notes_on_the_results": {"notes": ["By Löwdin's projections, Ge1's p orbital along the axis of Vzz holds 1.00 electrons, and the two across it 0.90 each on average; Ge2's p orbital along the axis of Vzz holds 1.00 electrons, and the two across it 0.91 each on average. These counts move charge from anions to cations, so they compare only between sites with like neighbours, and to about 0.03 electron. In our tests an imbalance of under 0.2 electron followed the gradient poorly.", "At Ni and Pd, a coarser mesh of k-points may change the gradient by up to a quarter, or by 0.04 × 10²¹ V/m² where it is small.", "Where the asymmetry is near 1, Vzz's sign and axis say little."]}, "run_times": {"this_property": ["Our DFT code, r²SCAN single point with electric field gradients, 2 runs (8 atoms): 16 s (1,512 k-points) and 41 s (3,300 k-points) on 16 vCPUs (AMD EPYC).", "Our DFT code, r²SCAN single point (8 atoms, 720 k-points): 13 s on 16 vCPUs (AMD EPYC).", "Together these used 19 vCPU-minutes."]}}